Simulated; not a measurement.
{"material": "amorphous Mg₀.₇P₀.₃O₁.₄₅ on 4H-SiC", "family": "amorphous insulators on GaN and silicon carbide", "design": {"channel": "4H-SiC", "host": "Mg", "guest": "P", "share": 0.3, "nitrogen": 0}, "what": "one periodic stack of amorphous Mg₀.₇P₀.₃O₁.₄₅ and 4H-SiC(0001), with two interfaces", "formula": "Mg32C120H24O79P14Si120", "method": "Quenched from the melt with the learned potential PET-MAD, and partly relaxed in r²SCAN with the channel's inner planes held. The barriers use this stack's line-up, HSE06 edges for the channel, and dielectric-dependent PBE0 edges for the vibrating glass. The channel is two mirrored halves, whose backs are capped with hydrogen and face each other across a gap.", "check_against_measurements": {"summary": "Barriers for holes were compared with 18 photoemission values from three groups, mostly of simple oxides on GaN. A change of insulator within one group's values was 0.63 eV off, against 1.03 eV for predicting no change, but among the metal oxides alone it was hardly better than predicting no change. Barriers for electrons failed the same check (1.6 eV off, no better than no change), and oxynitrides, the interface's own dipole and the other properties are unchecked.", "properties": {"barrier for holes": {"bar": "missed, with an error in a change of 0.63 eV, where 0.5 was allowed and predicting no change gives 1.03", "least_change_taken_as_resolved": "0.65 eV"}}, "failed": {"barrier for electrons": "an error in a change of 1.63 eV, against a bar of 0.50 and 1.60 for predicting no change"}}, "known_limit": "Against 12 measured cases on GaN and SiC, ten of this method's conduction edges were within about 0.8 eV, as often high as low. MgO's was about 3 eV too low, and that of an oxide of Al and Ti 1.5 eV too high. So a change in the barrier for electrons between insulators was no better than predicting none.", "caveats": ["By our own rule, a cell is partly crystallised if its cations' strongest Bragg peak is over half a perfect crystal's. Glassy ones have 0.15 to 0.4 of it, and some lie between.", "The hybrid's gaps of these glasses can miss those of real films by about 2 eV either way. Silica's is 9.9 eV against a measured 8.9 (Afanas'ev and Stesmans, 2000), and MgO's barriers on GaN are 2.3 eV for holes and 0.1 for electrons, against a measured 1.2 and 2.8 (Supardan and colleagues, 2019)."], "why_null": "On GaN, this method put the conduction edge about 3 eV too low for MgO, and 1.5 eV too high for an oxide of Al and Ti, so it gives no barrier for electrons for insulators like those.", "quench_ps": 14.1, "partly_crystallised": false, "strongest_bragg_peak_of_the_cations": 0.253, "barriers_ev": {"electrons": null, "holes": 2.655}, "r2scan_gap_at_one_k_point_ev": 2.794, "largest_force_left_ev_angstrom": 0.279, "structure_from_learned_potential": {"lattice_angstrom": [[9.228, 5.328, 0.0], [-9.228, 5.328, 0.0], [0.0, 0.0, 45.651]], "sites_fractional": [["Si", 0.0041, 0.5033, 0.6005], ["Si", 0.1737, 0.8427, 0.6005], ["Si", 0.0031, 0.0065, 0.6012], ["Si", 0.1715, 0.3393, 0.5981], ["Si", 0.3369, 0.671, 0.5981], ["Si", 0.3392, 0.1731, 0.6005], ["Si", 0.5006, 0.5018, 0.5972], ["Si", 0.6682, 0.8307, 0.6014], ["Si", 0.5037, 0.0055, 0.602], ["Si", 0.6719, 0.3372, 0.6013], ["Si", 0.8383, 0.6708, 0.6005], ["Si", 0.8311, 0.1677, 0.601], ["C", 0.1699, 0.6712, 0.5867], ["C", 0.3388, 0.0063, 0.5867], ["C", 0.1699, 0.1715, 0.587], ["C", 0.3355, 0.5038, 0.5847], ["C", 0.504, 0.8371, 0.5873], ["C", 0.5048, 0.3381, 0.5862], ["C", 0.6691, 0.6673, 0.5867], ["C", 0.8334, 0.0008, 0.5876], ["C", 0.6685, 0.1698, 0.5866], ["C", 0.8381, 0.5038, 0.5868], ["C", 0.0037, 0.8397, 0.587], ["C", 0.0016, 0.3343, 0.5873], ["Si", 0.1669, 0.6677, 0.5451], ["Si", 0.3346, 0.0011, 0.5454], ["Si", 0.1668, 0.1669, 0.5451], ["Si", 0.3334, 0.5004, 0.5438], ["Si", 0.5009, 0.8346, 0.5454], ["Si", 0.5011, 0.3338, 0.5449], ["Si", 0.6673, 0.6669, 0.5449], ["Si", 0.833, 0.9999, 0.5456], ["Si", 0.6666, 0.167, 0.5454], ["Si", 0.8341, 0.5005, 0.5454], ["Si", 0.0006, 0.8347, 0.5454], ["Si", 0.9996, 0.3331, 0.5452], ["C", 0.1667, 0.5, 0.5315], ["C", 0.3333, 0.8333, 0.5315], ["C", 0.1667, 1.0, 0.5315], ["C", 0.3333, 0.3333, 0.5315], ["C", 0.5, 0.6667, 0.5315], ["C", 0.5, 0.1667, 0.5315], ["C", 0.6667, 0.5, 0.5315], ["C", 0.8333, 0.8333, 0.5315], ["C", 0.6667, 1.0, 0.5315], ["C", 0.8333, 0.3333, 0.5315], ["C", 0.0, 0.6667, 0.5315], ["C", 0.0, 0.1667, 0.5315], ["Si", 0.1667, 0.5, 0.49], ["Si", 0.3333, 0.8333, 0.49], ["Si", 0.1667, 1.0, 0.49], ["Si", 0.3333, 0.3333, 0.49], ["Si", 0.5, 0.6667, 0.49], ["Si", 0.5, 0.1667, 0.49], ["Si", 0.6667, 0.5, 0.49], ["Si", 0.8333, 0.8333, 0.49], ["Si", 0.6667, 1.0, 0.49], ["Si", 0.8333, 0.3333, 0.49], ["Si", 0.0, 0.6667, 0.49], ["Si", 0.0, 0.1667, 0.49], ["C", 0.1667, 0.6667, 0.4762], ["C", 0.3333, 0.0, 0.4762], ["C", 0.1667, 0.1667, 0.4762], ["C", 0.3333, 0.5, 0.4762], ["C", 0.5, 0.8333, 0.4762], ["C", 0.5, 0.3333, 0.4762], ["C", 0.6667, 0.6667, 0.4762], ["C", 0.8333, 0.0, 0.4762], ["C", 0.6667, 0.1667, 0.4762], ["C", 0.8333, 0.5, 0.4762], ["C", 0.0, 0.8333, 0.4762], ["C", 0.0, 0.3333, 0.4762], ["Si", 0.1667, 0.6667, 0.4348], ["Si", 0.3333, 0.0, 0.4348], ["Si", 0.1667, 0.1667, 0.4348], ["Si", 0.3333, 0.5, 0.4348], ["Si", 0.5, 0.8333, 0.4348], ["Si", 0.5, 0.3333, 0.4348], ["Si", 0.6667, 0.6667, 0.4348], ["Si", 0.8333, 0.0, 0.4348], ["Si", 0.6667, 0.1667, 0.4348], ["Si", 0.8333, 0.5, 0.4348], ["Si", 0.0, 0.8333, 0.4348], ["Si", 0.0, 0.3333, 0.4348], ["C", 1.0, 0.5, 0.4212], ["C", 0.1667, 0.8333, 0.4212], ["C", 0.0, 0.0, 0.4212], ["C", 0.1667, 0.3333, 0.4212], ["C", 0.3333, 0.6667, 0.4212], ["C", 0.3333, 0.1667, 0.4212], ["C", 0.5, 0.5, 0.4212], ["C", 0.6667, 0.8333, 0.4212], ["C", 0.5, 1.0, 0.4212], ["C", 0.6667, 0.3333, 0.4212], ["C", 0.8333, 0.6667, 0.4212], ["C", 0.8333, 0.1667, 0.4212], ["Si", 1.0, 0.5, 0.3797], ["Si", 0.1667, 0.8333, 0.3797], ["Si", 0.0, 0.0, 0.3797], ["Si", 0.1667, 0.3333, 0.3797], ["Si", 0.3333, 0.6667, 0.3797], ["Si", 0.3333, 0.1667, 0.3797], ["Si", 0.5, 0.5, 0.3797], ["Si", 0.6667, 0.8333, 0.3797], ["Si", 0.5, 1.0, 0.3797], ["Si", 0.6667, 0.3333, 0.3797], ["Si", 0.8333, 0.6667, 0.3797], ["Si", 0.8333, 0.1667, 0.3797], ["C", 0.1667, 0.6667, 0.3659], ["C", 0.3333, 0.0, 0.3659], ["C", 0.1667, 0.1667, 0.3659], ["C", 0.3333, 0.5, 0.3659], ["C", 0.5, 0.8333, 0.3659], ["C", 0.5, 0.3333, 0.3659], ["C", 0.6667, 0.6667, 0.3659], ["C", 0.8333, 0.0, 0.3659], ["C", 0.6667, 0.1667, 0.3659], ["C", 0.8333, 0.5, 0.3659], ["C", 0.0, 0.8333, 0.3659], ["C", 0.0, 0.3333, 0.3659], ["H", 0.1667, 0.6667, 0.3424], ["H", 0.3333, 0.0, 0.3424], ["H", 0.1667, 0.1667, 0.3424], ["H", 0.3333, 0.5, 0.3424], ["H", 0.5, 0.8333, 0.3424], ["H", 0.5, 0.3333, 0.3424], ["H", 0.6667, 0.6667, 0.3424], ["H", 0.8333, 0.0, 0.3424], ["H", 0.6667, 0.1667, 0.3424], ["H", 0.8333, 0.5, 0.3424], ["H", 0.0, 0.8333, 0.3424], ["H", 0.0, 0.3333, 0.3424], ["Si", 0.9989, 0.5005, 0.0001], ["Si", 0.1615, 0.8418, 0.9982], ["Si", 0.9962, 0.0006, 0.0036], ["Si", 0.1622, 0.3297, 0.0005], ["Si", 0.3226, 0.6612, 0.9985], ["Si", 0.3299, 0.1662, 0.9993], ["Si", 0.4963, 0.4994, 0.0005], ["Si", 0.6664, 0.8351, 0.0004], ["Si", 0.4961, 0.0021, 0.9968], ["Si", 0.6625, 0.3357, 0.998], ["Si", 0.8284, 0.6654, 0.9994], ["Si", 0.8299, 0.1678, 0.003], ["C", 0.163, 0.6706, 0.0124], ["C", 0.3311, 0.0001, 0.0132], ["C", 0.1641, 0.1648, 0.0147], ["C", 0.3288, 0.5004, 0.0137], ["C", 0.4952, 0.8311, 0.0104], ["C", 0.4969, 0.3329, 0.0138], ["C", 0.6642, 0.6685, 0.0135], ["C", 0.8289, 0.0, 0.0154], ["C", 0.6627, 0.1679, 0.0129], ["C", 0.8316, 0.4995, 0.0128], ["C", 0.9941, 0.8326, 0.0142], ["C", 0.9972, 0.3345, 0.0142], ["Si", 0.1663, 0.6678, 0.0546], ["Si", 0.3332, 0.0001, 0.0545], ["Si", 0.167, 0.1665, 0.0557], ["Si", 0.3327, 0.5004, 0.055], ["Si", 0.4987, 0.8326, 0.0542], ["Si", 0.4995, 0.3327, 0.0549], ["Si", 0.6664, 0.6672, 0.0551], ["Si", 0.8323, 0.9995, 0.0563], ["Si", 0.6652, 0.1672, 0.0547], ["Si", 0.8329, 0.4995, 0.0547], ["Si", 0.9994, 0.833, 0.0554], ["Si", 0.9996, 0.334, 0.0556], ["C", 0.1667, 0.5, 0.0688], ["C", 0.3333, 0.8333, 0.0688], ["C", 0.1667, 1.0, 0.0688], ["C", 0.3333, 0.3333, 0.0688], ["C", 0.5, 0.6667, 0.0688], ["C", 0.5, 0.1667, 0.0688], ["C", 0.6667, 0.5, 0.0688], ["C", 0.8333, 0.8333, 0.0688], ["C", 0.6667, 1.0, 0.0688], ["C", 0.8333, 0.3333, 0.0688], ["C", 0.0, 0.6667, 0.0688], ["C", 0.0, 0.1667, 0.0688], ["Si", 0.1667, 0.5, 0.1103], ["Si", 0.3333, 0.8333, 0.1103], ["Si", 0.1667, 1.0, 0.1103], ["Si", 0.3333, 0.3333, 0.1103], ["Si", 0.5, 0.6667, 0.1103], ["Si", 0.5, 0.1667, 0.1103], ["Si", 0.6667, 0.5, 0.1103], ["Si", 0.8333, 0.8333, 0.1103], ["Si", 0.6667, 1.0, 0.1103], ["Si", 0.8333, 0.3333, 0.1103], ["Si", 0.0, 0.6667, 0.1103], ["Si", 0.0, 0.1667, 0.1103], ["C", 0.1667, 0.6667, 0.1241], ["C", 0.3333, 0.0, 0.1241], ["C", 0.1667, 0.1667, 0.1241], ["C", 0.3333, 0.5, 0.1241], ["C", 0.5, 0.8333, 0.1241], ["C", 0.5, 0.3333, 0.1241], ["C", 0.6667, 0.6667, 0.1241], ["C", 0.8333, 0.0, 0.1241], ["C", 0.6667, 0.1667, 0.1241], ["C", 0.8333, 0.5, 0.1241], ["C", 0.0, 0.8333, 0.1241], ["C", 0.0, 0.3333, 0.1241], ["Si", 0.1667, 0.6667, 0.1655], ["Si", 0.3333, 0.0, 0.1655], ["Si", 0.1667, 0.1667, 0.1655], ["Si", 0.3333, 0.5, 0.1655], ["Si", 0.5, 0.8333, 0.1655], ["Si", 0.5, 0.3333, 0.1655], ["Si", 0.6667, 0.6667, 0.1655], ["Si", 0.8333, 0.0, 0.1655], ["Si", 0.6667, 0.1667, 0.1655], ["Si", 0.8333, 0.5, 0.1655], ["Si", 0.0, 0.8333, 0.1655], ["Si", 0.0, 0.3333, 0.1655], ["C", 1.0, 0.5, 0.1791], ["C", 0.1667, 0.8333, 0.1791], ["C", 0.0, 0.0, 0.1791], ["C", 0.1667, 0.3333, 0.1791], ["C", 0.3333, 0.6667, 0.1791], ["C", 0.3333, 0.1667, 0.1791], ["C", 0.5, 0.5, 0.1791], ["C", 0.6667, 0.8333, 0.1791], ["C", 0.5, 1.0, 0.1791], ["C", 0.6667, 0.3333, 0.1791], ["C", 0.8333, 0.6667, 0.1791], ["C", 0.8333, 0.1667, 0.1791], ["Si", 1.0, 0.5, 0.2206], ["Si", 0.1667, 0.8333, 0.2206], ["Si", 0.0, 0.0, 0.2206], ["Si", 0.1667, 0.3333, 0.2206], ["Si", 0.3333, 0.6667, 0.2206], ["Si", 0.3333, 0.1667, 0.2206], ["Si", 0.5, 0.5, 0.2206], ["Si", 0.6667, 0.8333, 0.2206], ["Si", 0.5, 1.0, 0.2206], ["Si", 0.6667, 0.3333, 0.2206], ["Si", 0.8333, 0.6667, 0.2206], ["Si", 0.8333, 0.1667, 0.2206], ["C", 0.1667, 0.6667, 0.2344], ["C", 0.3333, 0.0, 0.2344], ["C", 0.1667, 0.1667, 0.2344], ["C", 0.3333, 0.5, 0.2344], ["C", 0.5, 0.8333, 0.2344], ["C", 0.5, 0.3333, 0.2344], ["C", 0.6667, 0.6667, 0.2344], ["C", 0.8333, 0.0, 0.2344], ["C", 0.6667, 0.1667, 0.2344], ["C", 0.8333, 0.5, 0.2344], ["C", 0.0, 0.8333, 0.2344], ["C", 0.0, 0.3333, 0.2344], ["H", 0.1667, 0.6667, 0.2579], ["H", 0.3333, 0.0, 0.2579], ["H", 0.1667, 0.1667, 0.2579], ["H", 0.3333, 0.5, 0.2579], ["H", 0.5, 0.8333, 0.2579], ["H", 0.5, 0.3333, 0.2579], ["H", 0.6667, 0.6667, 0.2579], ["H", 0.8333, 0.0, 0.2579], ["H", 0.6667, 0.1667, 0.2579], ["H", 0.8333, 0.5, 0.2579], ["H", 0.0, 0.8333, 0.2579], ["H", 0.0, 0.3333, 0.2579], ["Mg", 0.0146, 0.6766, 0.6525], ["O", 0.505, 0.8288, 0.8302], ["Mg", 0.107, 0.6023, 0.828], ["O", 0.2029, 0.2271, 0.914], ["Mg", 0.4176, 0.2205, 0.723], ["O", 0.8732, 0.0732, 0.7481], ["O", 0.35, 0.5158, 0.681], ["Mg", 0.472, 0.7984, 0.7814], ["O", 0.4999, 0.0135, 0.9619], ["O", 0.4786, 0.1761, 0.795], ["O", 0.8764, 0.9194, 0.6836], ["O", 0.6419, 0.6244, 0.836], ["P", 0.9182, 0.3149, 0.8571], ["Mg", 0.5688, 0.7552, 0.9076], ["P", 0.1798, 0.7737, 0.7098], ["Mg", 0.1529, 0.8988, 0.8671], ["Mg", 0.2093, 0.3634, 0.8264], ["O", 0.2974, 0.5987, 0.8501], ["Mg", 0.6964, 0.8315, 0.8399], ["O", 0.4485, 0.5554, 0.9113], ["O", 0.2631, 0.1855, 0.748], ["O", 0.1117, 0.4466, 0.8019], ["P", 0.1554, 0.5319, 0.7728], ["O", 0.0093, 0.0312, 0.6371], ["O", 0.7036, 0.8722, 0.962], ["O", 0.1319, 0.6747, 0.9214], ["O", 0.1789, 0.8477, 0.6358], ["P", 0.3846, 0.7682, 0.8537], ["O", 0.1389, 0.8571, 0.9634], ["O", 0.3495, 0.1883, 0.6354], ["O", 0.8183, 0.6563, 0.9642], ["O", 0.4698, 0.2986, 0.9121], ["Mg", 0.8195, 0.5815, 0.8337], ["O", 0.2806, 0.0672, 0.8918], ["Mg", 0.9547, 0.5153, 0.7155], ["O", 0.4696, 0.4965, 0.6353], ["O", 0.6682, 0.5186, 0.6832], ["O", 0.9684, 0.6377, 0.8038], ["Mg", 0.1043, 0.7922, 0.779], ["O", 0.8468, 0.6795, 0.636], ["Mg", 0.9919, 0.3315, 0.6586], ["O", 0.8372, 0.1474, 0.9663], ["O", 0.0352, 0.934, 0.784], ["Mg", 0.826, 0.4882, 0.7748], ["O", 0.1936, 0.6363, 0.711], ["O", 0.3224, 0.1607, 0.9636], ["O", 0.4911, 0.1924, 0.6859], ["O", 0.6538, 0.341, 0.9623], ["O", 0.4558, 0.8128, 0.8836], ["O", 0.0143, 0.5019, 0.7567], ["P", 0.0207, 0.0441, 0.6721], ["Mg", 0.7079, 0.8871, 0.7284], ["O", 0.2422, 0.6957, 0.7835], ["Mg", 0.9803, 0.7067, 0.9386], ["O", 0.0154, 0.5053, 0.9625], ["O", 0.7894, 0.5354, 0.7326], ["O", 0.5112, 0.006, 0.6376], ["Mg", 0.496, 0.9749, 0.7165], ["Mg", 0.2912, 0.4803, 0.8837], ["O", 0.1575, 0.3222, 0.9661], ["O", 0.3128, 0.8915, 0.6935], ["O", 0.4988, 0.8099, 0.7367], ["O", 0.8692, 0.9749, 0.8168], ["Mg", 0.6852, 0.2346, 0.6727], ["Mg", 0.3223, 0.0267, 0.6621], ["P", 0.0293, 0.0159, 0.8118], ["O", 0.5195, 0.1263, 0.7438], ["O", 0.6795, 0.038, 0.6958], ["Mg", 0.8175, 0.1315, 0.7915], ["O", 0.0789, 0.3352, 0.8617], ["Mg", 0.01, 0.2454, 0.9063], ["O", 0.0132, 0.5046, 0.6362], ["Mg", 0.3637, 0.6131, 0.7215], ["Mg", 0.515, 0.346, 0.659], ["O", 0.7881, 0.6164, 0.9081], ["Mg", 0.3246, 0.4123, 0.9412], ["P", 0.5707, 0.5624, 0.8055], ["O", 0.032, 0.7121, 0.6934], ["O", 0.1961, 0.3762, 0.6363], ["P", 0.6646, 0.5456, 0.7169], ["O", 0.6668, 0.5026, 0.7943], ["O", 0.867, 0.0426, 0.9208], ["O", 0.6694, 0.3386, 0.6366], ["O", 0.0209, 0.1844, 0.6816], ["O", 0.1059, 0.9966, 0.8374], ["O", 0.3297, 0.3137, 0.8667], ["O", 0.117, 0.1791, 0.8016], ["Mg", 0.6377, 0.4993, 0.9379], ["O", 0.2503, 0.4946, 0.7546], ["O", 0.881, 0.3434, 0.6921], ["P", 0.578, 0.1494, 0.7756], ["O", 0.825, 0.169, 0.637], ["O", 0.8496, 0.2553, 0.8867], ["O", 0.6891, 0.7013, 0.7168], ["O", 0.3437, 0.6474, 0.6352], ["O", 0.1534, 0.0416, 0.6818], ["O", 0.9279, 0.7398, 0.8624], ["P", 0.3395, 0.5121, 0.6487], ["Mg", 0.748, 0.7257, 0.6671], ["O", 0.7523, 0.8112, 0.8837], ["O", 0.2896, 0.6387, 0.9609], ["P", 0.3273, 0.2297, 0.894], ["O", 0.5188, 0.436, 0.7295], ["O", 0.9768, 0.0071, 0.9658], ["O", 0.5943, 0.0172, 0.7845], ["O", 0.5763, 0.6867, 0.7879], ["O", 0.9964, 0.8658, 0.9093], ["O", 0.6666, 0.8164, 0.6371], ["P", 0.1497, 0.5701, 0.9404], ["Mg", 0.3522, 0.2541, 0.785], ["O", 0.498, 0.5022, 0.9654], ["Mg", 0.6687, 0.98, 0.6556], ["Mg", 0.8741, 0.177, 0.712], ["Mg", 0.4944, 0.1719, 0.9428], ["O", 0.7389, 0.2735, 0.7759], ["O", 0.2616, 0.8056, 0.8484], ["P", 0.8607, 0.7581, 0.8908], ["P", 0.8438, 0.0176, 0.9527], ["Mg", 0.1514, 0.0281, 0.9383], ["O", 0.8485, 0.216, 0.831], ["Mg", 0.0649, 0.089, 0.7541], ["O", 0.933, 0.4659, 0.851], ["O", 0.1525, 0.4558, 0.9202], ["O", 0.411, 0.4349, 0.8076], ["O", 0.165, 0.8311, 0.7391]]}, "structure_after_r2scan": {"lattice_angstrom": [[9.228, 5.328, 0.0], [-9.228, 5.328, 0.0], [0.0, 0.0, 45.651]], "sites_fractional": [["Si", 0.0027, 0.4986, 0.6011], ["Si", 0.1734, 0.8381, 0.6006], ["Si", 0.0047, 0.003, 0.6014], ["Si", 0.1715, 0.3359, 0.5981], ["Si", 0.3371, 0.6679, 0.5985], ["Si", 0.3383, 0.1681, 0.6], ["Si", 0.5011, 0.4987, 0.5971], ["Si", 0.6698, 0.8289, 0.6021], ["Si", 0.5024, 0.0003, 0.6015], ["Si", 0.6709, 0.3345, 0.6008], ["Si", 0.8385, 0.6673, 0.601], ["Si", 0.8317, 0.1647, 0.601], ["C", 0.1695, 0.667, 0.5871], ["C", 0.3378, 0.0017, 0.5862], ["C", 0.1699, 0.1686, 0.5868], ["C", 0.3358, 0.5012, 0.5849], ["C", 0.5044, 0.8333, 0.5873], ["C", 0.5037, 0.3348, 0.5859], ["C", 0.6695, 0.665, 0.5871], ["C", 0.8351, 0.9985, 0.5878], ["C", 0.6682, 0.1667, 0.5866], ["C", 0.838, 0.501, 0.5868], ["C", 0.0038, 0.8363, 0.5871], ["C", 0.002, 0.3318, 0.5873], ["Si", 0.1669, 0.6669, 0.5454], ["Si", 0.3343, 0.0003, 0.5453], ["Si", 0.1667, 0.1665, 0.5452], ["Si", 0.3335, 0.5001, 0.544], ["Si", 0.501, 0.8338, 0.5455], ["Si", 0.5011, 0.3334, 0.5448], ["Si", 0.6676, 0.6666, 0.5452], ["Si", 0.8331, 0.9993, 0.5459], ["Si", 0.6666, 0.1665, 0.5455], ["Si", 0.8343, 0.5002, 0.5455], ["Si", 0.0007, 0.8341, 0.5456], ["Si", 0.9996, 0.3326, 0.5453], ["C", 0.1667, 0.5, 0.5315], ["C", 0.3333, 0.8333, 0.5315], ["C", 0.1667, 1.0, 0.5315], ["C", 0.3333, 0.3333, 0.5315], ["C", 0.5, 0.6667, 0.5315], ["C", 0.5, 0.1667, 0.5315], ["C", 0.6667, 0.5, 0.5315], ["C", 0.8333, 0.8333, 0.5315], ["C", 0.6667, 1.0, 0.5315], ["C", 0.8333, 0.3333, 0.5315], ["C", 0.0, 0.6667, 0.5315], ["C", 0.0, 0.1667, 0.5315], ["Si", 0.1667, 0.5, 0.49], ["Si", 0.3333, 0.8333, 0.49], ["Si", 0.1667, 1.0, 0.49], ["Si", 0.3333, 0.3333, 0.49], ["Si", 0.5, 0.6667, 0.49], ["Si", 0.5, 0.1667, 0.49], ["Si", 0.6667, 0.5, 0.49], ["Si", 0.8333, 0.8333, 0.49], ["Si", 0.6667, 1.0, 0.49], ["Si", 0.8333, 0.3333, 0.49], ["Si", 0.0, 0.6667, 0.49], ["Si", 0.0, 0.1667, 0.49], ["C", 0.1667, 0.6667, 0.4762], ["C", 0.3333, 0.0, 0.4762], ["C", 0.1667, 0.1667, 0.4762], ["C", 0.3333, 0.5, 0.4762], ["C", 0.5, 0.8333, 0.4762], ["C", 0.5, 0.3333, 0.4762], ["C", 0.6667, 0.6667, 0.4762], ["C", 0.8333, 0.0, 0.4762], ["C", 0.6667, 0.1667, 0.4762], ["C", 0.8333, 0.5, 0.4762], ["C", 0.0, 0.8333, 0.4762], ["C", 0.0, 0.3333, 0.4762], ["Si", 0.1667, 0.6667, 0.4348], ["Si", 0.3333, 0.0, 0.4348], ["Si", 0.1667, 0.1667, 0.4348], ["Si", 0.3333, 0.5, 0.4348], ["Si", 0.5, 0.8333, 0.4348], ["Si", 0.5, 0.3333, 0.4348], ["Si", 0.6667, 0.6667, 0.4348], ["Si", 0.8333, 0.0, 0.4348], ["Si", 0.6667, 0.1667, 0.4348], ["Si", 0.8333, 0.5, 0.4348], ["Si", 0.0, 0.8333, 0.4348], ["Si", 0.0, 0.3333, 0.4348], ["C", 1.0, 0.5, 0.4212], ["C", 0.1667, 0.8333, 0.4212], ["C", 0.0, 0.0, 0.4212], ["C", 0.1667, 0.3333, 0.4212], ["C", 0.3333, 0.6667, 0.4212], ["C", 0.3333, 0.1667, 0.4212], ["C", 0.5, 0.5, 0.4212], ["C", 0.6667, 0.8333, 0.4212], ["C", 0.5, 1.0, 0.4212], ["C", 0.6667, 0.3333, 0.4212], ["C", 0.8333, 0.6667, 0.4212], ["C", 0.8333, 0.1667, 0.4212], ["Si", 1.0, 0.5, 0.3797], ["Si", 0.1667, 0.8333, 0.3797], ["Si", 0.0, 0.0, 0.3797], ["Si", 0.1667, 0.3333, 0.3797], ["Si", 0.3333, 0.6667, 0.3797], ["Si", 0.3333, 0.1667, 0.3797], ["Si", 0.5, 0.5, 0.3797], ["Si", 0.6667, 0.8333, 0.3797], ["Si", 0.5, 1.0, 0.3797], ["Si", 0.6667, 0.3333, 0.3797], ["Si", 0.8333, 0.6667, 0.3797], ["Si", 0.8333, 0.1667, 0.3797], ["C", 0.1667, 0.6667, 0.3659], ["C", 0.3333, 0.0, 0.3659], ["C", 0.1667, 0.1667, 0.3659], ["C", 0.3333, 0.5, 0.3659], ["C", 0.5, 0.8333, 0.3659], ["C", 0.5, 0.3333, 0.3659], ["C", 0.6667, 0.6667, 0.3659], ["C", 0.8333, 0.0, 0.3659], ["C", 0.6667, 0.1667, 0.3659], ["C", 0.8333, 0.5, 0.3659], ["C", 0.0, 0.8333, 0.3659], ["C", 0.0, 0.3333, 0.3659], ["H", 0.1667, 0.6667, 0.3424], ["H", 0.3333, 0.0, 0.3424], ["H", 0.1667, 0.1667, 0.3424], ["H", 0.3333, 0.5, 0.3424], ["H", 0.5, 0.8333, 0.3424], ["H", 0.5, 0.3333, 0.3424], ["H", 0.6667, 0.6667, 0.3424], ["H", 0.8333, 0.0, 0.3424], ["H", 0.6667, 0.1667, 0.3424], ["H", 0.8333, 0.5, 0.3424], ["H", 0.0, 0.8333, 0.3424], ["H", 0.0, 0.3333, 0.3424], ["Si", 0.9987, 0.4992, 0.0002], ["Si", 0.1611, 0.8394, 0.9987], ["Si", 0.9958, 0.999, 0.0036], ["Si", 0.1624, 0.3283, 0.0004], ["Si", 0.3228, 0.6599, 0.9987], ["Si", 0.3292, 0.1639, 0.9994], ["Si", 0.4961, 0.4979, 0.0003], ["Si", 0.6656, 0.833, 0.0007], ["Si", 0.4955, 0.9999, 0.9971], ["Si", 0.6623, 0.3333, 0.9982], ["Si", 0.8276, 0.6633, 0.9996], ["Si", 0.8297, 0.1659, 0.0028], ["C", 0.163, 0.669, 0.0126], ["C", 0.3308, 0.9986, 0.0134], ["C", 0.1637, 0.1635, 0.0146], ["C", 0.329, 0.4991, 0.0136], ["C", 0.4947, 0.8294, 0.0107], ["C", 0.4964, 0.3315, 0.0137], ["C", 0.6635, 0.6666, 0.0136], ["C", 0.8287, 0.9985, 0.0156], ["C", 0.6629, 0.1661, 0.013], ["C", 0.8315, 0.4978, 0.0129], ["C", 0.9934, 0.8311, 0.0143], ["C", 0.997, 0.333, 0.014], ["Si", 0.1663, 0.6675, 0.0546], ["Si", 0.3331, 0.9998, 0.0545], ["Si", 0.167, 0.1661, 0.0555], ["Si", 0.3327, 0.5001, 0.0549], ["Si", 0.4984, 0.8321, 0.0541], ["Si", 0.4993, 0.3324, 0.0547], ["Si", 0.6662, 0.6668, 0.055], ["Si", 0.8323, 0.9992, 0.0563], ["Si", 0.6653, 0.167, 0.0546], ["Si", 0.8329, 0.4991, 0.0546], ["Si", 0.9991, 0.8327, 0.0553], ["Si", 0.9994, 0.3337, 0.0553], ["C", 0.1667, 0.5, 0.0688], ["C", 0.3333, 0.8333, 0.0688], ["C", 0.1667, 1.0, 0.0688], ["C", 0.3333, 0.3333, 0.0688], ["C", 0.5, 0.6667, 0.0688], ["C", 0.5, 0.1667, 0.0688], ["C", 0.6667, 0.5, 0.0688], ["C", 0.8333, 0.8333, 0.0688], ["C", 0.6667, 1.0, 0.0688], ["C", 0.8333, 0.3333, 0.0688], ["C", 0.0, 0.6667, 0.0688], ["C", 0.0, 0.1667, 0.0688], ["Si", 0.1667, 0.5, 0.1103], ["Si", 0.3333, 0.8333, 0.1103], ["Si", 0.1667, 1.0, 0.1103], ["Si", 0.3333, 0.3333, 0.1103], ["Si", 0.5, 0.6667, 0.1103], ["Si", 0.5, 0.1667, 0.1103], ["Si", 0.6667, 0.5, 0.1103], ["Si", 0.8333, 0.8333, 0.1103], ["Si", 0.6667, 1.0, 0.1103], ["Si", 0.8333, 0.3333, 0.1103], ["Si", 0.0, 0.6667, 0.1103], ["Si", 0.0, 0.1667, 0.1103], ["C", 0.1667, 0.6667, 0.1241], ["C", 0.3333, 0.0, 0.1241], ["C", 0.1667, 0.1667, 0.1241], ["C", 0.3333, 0.5, 0.1241], ["C", 0.5, 0.8333, 0.1241], ["C", 0.5, 0.3333, 0.1241], ["C", 0.6667, 0.6667, 0.1241], ["C", 0.8333, 0.0, 0.1241], ["C", 0.6667, 0.1667, 0.1241], ["C", 0.8333, 0.5, 0.1241], ["C", 0.0, 0.8333, 0.1241], ["C", 0.0, 0.3333, 0.1241], ["Si", 0.1667, 0.6667, 0.1655], ["Si", 0.3333, 0.0, 0.1655], ["Si", 0.1667, 0.1667, 0.1655], ["Si", 0.3333, 0.5, 0.1655], ["Si", 0.5, 0.8333, 0.1655], ["Si", 0.5, 0.3333, 0.1655], ["Si", 0.6667, 0.6667, 0.1655], ["Si", 0.8333, 0.0, 0.1655], ["Si", 0.6667, 0.1667, 0.1655], ["Si", 0.8333, 0.5, 0.1655], ["Si", 0.0, 0.8333, 0.1655], ["Si", 0.0, 0.3333, 0.1655], ["C", 1.0, 0.5, 0.1791], ["C", 0.1667, 0.8333, 0.1791], ["C", 0.0, 0.0, 0.1791], ["C", 0.1667, 0.3333, 0.1791], ["C", 0.3333, 0.6667, 0.1791], ["C", 0.3333, 0.1667, 0.1791], ["C", 0.5, 0.5, 0.1791], ["C", 0.6667, 0.8333, 0.1791], ["C", 0.5, 1.0, 0.1791], ["C", 0.6667, 0.3333, 0.1791], ["C", 0.8333, 0.6667, 0.1791], ["C", 0.8333, 0.1667, 0.1791], ["Si", 1.0, 0.5, 0.2206], ["Si", 0.1667, 0.8333, 0.2206], ["Si", 0.0, 0.0, 0.2206], ["Si", 0.1667, 0.3333, 0.2206], ["Si", 0.3333, 0.6667, 0.2206], ["Si", 0.3333, 0.1667, 0.2206], ["Si", 0.5, 0.5, 0.2206], ["Si", 0.6667, 0.8333, 0.2206], ["Si", 0.5, 1.0, 0.2206], ["Si", 0.6667, 0.3333, 0.2206], ["Si", 0.8333, 0.6667, 0.2206], ["Si", 0.8333, 0.1667, 0.2206], ["C", 0.1667, 0.6667, 0.2344], ["C", 0.3333, 0.0, 0.2344], ["C", 0.1667, 0.1667, 0.2344], ["C", 0.3333, 0.5, 0.2344], ["C", 0.5, 0.8333, 0.2344], ["C", 0.5, 0.3333, 0.2344], ["C", 0.6667, 0.6667, 0.2344], ["C", 0.8333, 0.0, 0.2344], ["C", 0.6667, 0.1667, 0.2344], ["C", 0.8333, 0.5, 0.2344], ["C", 0.0, 0.8333, 0.2344], ["C", 0.0, 0.3333, 0.2344], ["H", 0.1667, 0.6667, 0.2579], ["H", 0.3333, 0.0, 0.2579], ["H", 0.1667, 0.1667, 0.2579], ["H", 0.3333, 0.5, 0.2579], ["H", 0.5, 0.8333, 0.2579], ["H", 0.5, 0.3333, 0.2579], ["H", 0.6667, 0.6667, 0.2579], ["H", 0.8333, 0.0, 0.2579], ["H", 0.6667, 0.1667, 0.2579], ["H", 0.8333, 0.5, 0.2579], ["H", 0.0, 0.8333, 0.2579], ["H", 0.0, 0.3333, 0.2579], ["Mg", 0.0175, 0.6721, 0.6534], ["O", 0.5105, 0.8186, 0.8317], ["Mg", 0.124, 0.5869, 0.829], ["O", 0.206, 0.2287, 0.9143], ["Mg", 0.4064, 0.1715, 0.7207], ["O", 0.8864, 0.0513, 0.7476], ["O", 0.3534, 0.5058, 0.6811], ["Mg", 0.4845, 0.7842, 0.7844], ["O", 0.4989, 0.0091, 0.9623], ["O", 0.5032, 0.1668, 0.7924], ["O", 0.902, 0.8997, 0.6844], ["O", 0.6615, 0.5784, 0.8366], ["P", 0.9267, 0.3001, 0.8573], ["Mg", 0.5678, 0.7516, 0.9061], ["P", 0.1913, 0.764, 0.7113], ["Mg", 0.1649, 0.9032, 0.865], ["Mg", 0.2108, 0.3138, 0.8267], ["O", 0.2972, 0.6029, 0.8531], ["Mg", 0.6859, 0.7876, 0.8375], ["O", 0.4443, 0.5521, 0.91], ["O", 0.2814, 0.173, 0.7494], ["O", 0.132, 0.4308, 0.804], ["P", 0.1707, 0.5144, 0.7749], ["O", 0.0177, 0.0225, 0.6374], ["O", 0.7023, 0.8678, 0.9628], ["O", 0.1355, 0.6752, 0.9216], ["O", 0.1803, 0.8403, 0.6359], ["P", 0.3903, 0.7721, 0.8549], ["O", 0.1384, 0.8525, 0.9639], ["O", 0.3467, 0.1765, 0.6348], ["O", 0.8172, 0.6525, 0.9645], ["O", 0.4709, 0.2924, 0.9119], ["Mg", 0.8476, 0.5661, 0.8401], ["O", 0.2736, 0.0585, 0.894], ["Mg", 0.9765, 0.5025, 0.7182], ["O", 0.4705, 0.4908, 0.6354], ["O", 0.683, 0.486, 0.6841], ["O", 0.973, 0.6174, 0.8057], ["Mg", 0.1144, 0.7753, 0.7812], ["O", 0.8479, 0.6727, 0.6365], ["Mg", 0.9935, 0.3185, 0.659], ["O", 0.8364, 0.1428, 0.9662], ["O", 0.0454, 0.9162, 0.7858], ["Mg", 0.8362, 0.4695, 0.7766], ["O", 0.2083, 0.6282, 0.7126], ["O", 0.3218, 0.1558, 0.9637], ["O", 0.4992, 0.1828, 0.684], ["O", 0.6539, 0.3365, 0.9626], ["O", 0.4597, 0.8241, 0.8847], ["O", 0.0295, 0.4851, 0.759], ["P", 0.0346, 0.034, 0.6723], ["Mg", 0.7213, 0.8647, 0.7293], ["O", 0.254, 0.6791, 0.7854], ["Mg", 0.9805, 0.7013, 0.9394], ["O", 0.0154, 0.5062, 0.9626], ["O", 0.806, 0.5223, 0.7335], ["O", 0.5028, 0.9927, 0.6369], ["Mg", 0.51, 0.9428, 0.7183], ["Mg", 0.2846, 0.468, 0.883], ["O", 0.1583, 0.3205, 0.966], ["O", 0.3256, 0.8863, 0.6958], ["O", 0.5109, 0.783, 0.7397], ["O", 0.8569, 0.9323, 0.8171], ["Mg", 0.7072, 0.2903, 0.6756], ["Mg", 0.3371, 0.0141, 0.6606], ["P", 0.0195, 0.9942, 0.8117], ["O", 0.5373, 0.1052, 0.742], ["O", 0.6881, 0.9929, 0.6978], ["Mg", 0.8431, 0.1178, 0.7918], ["O", 0.0861, 0.3197, 0.8621], ["Mg", 0.0117, 0.2367, 0.9081], ["O", 0.0089, 0.4956, 0.637], ["Mg", 0.372, 0.5956, 0.7229], ["Mg", 0.5014, 0.3299, 0.6582], ["O", 0.7929, 0.6043, 0.9076], ["Mg", 0.3254, 0.4171, 0.9411], ["P", 0.5776, 0.5339, 0.8071], ["O", 0.0454, 0.7005, 0.6944], ["O", 0.1971, 0.3712, 0.6365], ["P", 0.6763, 0.5195, 0.7175], ["O", 0.6516, 0.4741, 0.7872], ["O", 0.8609, 0.0323, 0.9209], ["O", 0.666, 0.34, 0.6358], ["O", 0.0227, 0.1682, 0.6814], ["O", 0.1117, 0.0088, 0.838], ["O", 0.3299, 0.3007, 0.8664], ["O", 0.0712, 0.1505, 0.7994], ["Mg", 0.6419, 0.4948, 0.9386], ["O", 0.2648, 0.4783, 0.756], ["O", 0.8897, 0.3301, 0.6939], ["P", 0.5994, 0.1326, 0.7739], ["O", 0.8274, 0.1652, 0.6369], ["O", 0.855, 0.2425, 0.8867], ["O", 0.6878, 0.6705, 0.7151], ["O", 0.3449, 0.6423, 0.6358], ["O", 0.1757, 0.0465, 0.6816], ["O", 0.9463, 0.7421, 0.8646], ["P", 0.3407, 0.5066, 0.6488], ["Mg", 0.751, 0.7185, 0.6676], ["O", 0.7488, 0.7919, 0.8824], ["O", 0.2893, 0.6342, 0.9611], ["P", 0.3268, 0.2233, 0.8946], ["O", 0.5326, 0.4039, 0.7307], ["O", 0.9759, 0.0042, 0.966], ["O", 0.6143, 0.0016, 0.7839], ["O", 0.5872, 0.6746, 0.796], ["O", 0.9852, 0.8595, 0.9124], ["O", 0.6707, 0.8177, 0.6379], ["P", 0.1502, 0.5685, 0.9404], ["Mg", 0.4389, 0.2968, 0.7746], ["O", 0.4985, 0.5002, 0.9651], ["Mg", 0.6668, 0.9834, 0.6561], ["Mg", 0.8744, 0.1517, 0.7123], ["Mg", 0.4942, 0.1669, 0.943], ["O", 0.7603, 0.2568, 0.7733], ["O", 0.2726, 0.8135, 0.847], ["P", 0.8638, 0.7509, 0.8917], ["P", 0.8412, 0.0114, 0.9529], ["Mg", 0.1519, 0.0203, 0.9385], ["O", 0.8562, 0.2048, 0.8311], ["Mg", 0.0837, 0.0815, 0.7565], ["O", 0.9475, 0.4548, 0.8524], ["O", 0.1493, 0.4518, 0.9207], ["O", 0.417, 0.4104, 0.8085], ["O", 0.1727, 0.8161, 0.7408]]}, "definitions": "The barrier for holes is the channel's valence edge less the insulator's, and that for electrons is the insulator's conduction edge less the channel's. By our own rule, the glass's valence edge passes over one filled level for every 20 anions, which in oxides usually puts it 0.2 to 0.7 eV under the highest, and with nitrogen can put it further. Its conduction edge passes over up to as many empty levels that are spread over fewer than ten atoms.", "run_times": ["r²SCAN and HSE06 on the channel's crystal (8 atoms): 8 s on 16 vCPUs (Intel Xeon).", "melt, quench and vibrations of the glass with PET-MAD, 6 runs (115 atoms): 2,301 to 2,423 s each on 4 vCPUs (AMD EPYC).", "r²SCAN relaxation of the glass in the DFT code, 6 runs (115 atoms): 158 to 1,501 s each on 16 vCPUs (Intel Xeon).", "levels of the glass in the DFT code, once with HSE06 and twice with dielectric-dependent PBE0, 6 runs (115 atoms): 297 to 558 s each on 16 vCPUs (Intel Xeon).", "melt and quench of the insulator on the channel with PET-MAD, 10 runs (293 atoms): 1,049 to 2,236 s each on 16 vCPUs (AMD EPYC).", "r²SCAN relaxation of the stack in the DFT code, 10 runs (389 atoms): 240 to 535 s each on 16 vCPUs (Intel Xeon)."]}